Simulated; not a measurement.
{"series": "Ions by the loss of OEt from Hf(NMe2)ₙ(OEt), in the gas", "what_changes": "the number of NMe2 ligands, n", "about": "These values are gathered from the members' own records, and the series may have further members that aren't given here. A pair of members is compared in the methods that have both. The methods disagree on it if two put it in opposite orders, each by more than any stated margin, and it's otherwise too close to tell if one is within that margin. Signs are counted likewise. A percentage is null where the mean size is within the margin. Agreement between methods doesn't show that they're right.", "quantities": [{"quantity": "the threshold at 0 K of dissociative attachment, with the electron on what is lost, in eV", "methods_and_checks": ["A threshold is the least energy that an electron has to bring for the parts at rest, with no barrier or resonance calculated, and a negative one means that the step gives out energy. Single points in PySCF, in a triple-zeta basis with diffuse functions (quadruple zeta for CCSD(T)), on ωB97X-D3(BJ) structures, with a shared spin–orbit shift and, unless the value is vertical, zero-point energy. A member may never have been made. Each ion has the lowest form that any start reached. Other isomers weren't searched for, and may lie lower. Thresholds of attachment aren't checked against measurements."], "members": [{"member": "e⁻ + Hf(OEt) → Hf + OEt⁻", "note": "One determinant may give only part of the spin–orbit lowering of the free Hf, so thresholds that produce it may be too high.", "ωB97M-V": 3.58, "PBE0-D3(BJ)": 3.6, "r²SCAN-D4": 3.61, "B2GP-PLYP-D3(BJ)": 3.7, "CCSD(T)": 3.68}, {"member": "e⁻ + Hf(NMe2)(OEt) → Hf(NMe2) + OEt⁻", "ωB97M-V": 3.53, "PBE0-D3(BJ)": 3.49, "r²SCAN-D4": 3.36, "B2GP-PLYP-D3(BJ)": 3.66, "CCSD(T)": 3.63}, {"member": "e⁻ + Hf(NMe2)2(OEt) → Hf(NMe2)2 + OEt⁻", "ωB97M-V": 3.27, "PBE0-D3(BJ)": 3.42, "r²SCAN-D4": 3.62, "B2GP-PLYP-D3(BJ)": 3.39}, {"member": "e⁻ + Hf(NMe2)3(OEt) → Hf(NMe2)3 + OEt⁻", "ωB97M-V": 3.74, "PBE0-D3(BJ)": 3.58, "r²SCAN-D4": 3.53, "B2GP-PLYP-D3(BJ)": 3.76}], "agreement": {"margin": 0.05, "all methods": {"on_each_member's_sign": {"agree": 4, "disagree": 0}, "on_each_pair's_order": {"agree": 1, "disagree": 3, "too_close_to_tell": 2}}, "PBE0-D3(BJ) against ωB97M-V": {"on_each_member's_sign": {"agree": 4, "disagree": 0}, "on_each_pair's_order": {"agree": 4, "disagree": 0, "too_close_to_tell": 2}, "mean_difference": -0.0075, "mean_absolute_difference_as_percent_of_the_mean_size": 2.6, "mean_absolute_difference_in_changes_between_members_as_percent_of_their_mean_size": 67.8}, "r²SCAN-D4 against ωB97M-V": {"on_each_member's_sign": {"agree": 4, "disagree": 0}, "on_each_pair's_order": {"agree": 1, "disagree": 3, "too_close_to_tell": 2}, "mean_difference": 0.0, "mean_absolute_difference_as_percent_of_the_mean_size": 5.4, "mean_absolute_difference_in_changes_between_members_as_percent_of_their_mean_size": 128.8}, "B2GP-PLYP-D3(BJ) against ωB97M-V": {"on_each_member's_sign": {"agree": 4, "disagree": 0}, "on_each_pair's_order": {"agree": 5, "disagree": 0, "too_close_to_tell": 1}, "mean_difference": 0.0975, "mean_absolute_difference_as_percent_of_the_mean_size": 2.8, "mean_absolute_difference_in_changes_between_members_as_percent_of_their_mean_size": 22.6}, "CCSD(T) against ωB97M-V": {"on_each_member's_sign": {"agree": 2, "disagree": 0}, "on_each_pair's_order": {"agree": 0, "disagree": 0, "too_close_to_tell": 1}, "mean_difference": 0.1, "mean_absolute_difference_as_percent_of_the_mean_size": 2.8, "mean_absolute_difference_in_changes_between_members_as_percent_of_their_mean_size": 0.0}}}, {"quantity": "the threshold at 0 K of dissociative ionisation, in eV", "methods_and_checks": ["A threshold is the least energy that an electron has to bring for the parts at rest, with no barrier or resonance calculated, and a negative one means that the step gives out energy. Single points in PySCF, in a triple-zeta basis with diffuse functions (quadruple zeta for CCSD(T)), on ωB97X-D3(BJ) structures, with a shared spin–orbit shift and, unless the value is vertical, zero-point energy. A member may never have been made. Each ion has the lowest form that any start reached. Other isomers weren't searched for, and may lie lower. The check that follows covers only the members that are marked as within it. On 16 measured thresholds of dissociative ionisation (of halomethanes, three hydrides and three carbonyls), ωB97M-V is off by a mean of 0.25 eV (2.1%), which passes the limit of 3% that was set beforehand, as do its trends."], "members": [{"member": "e⁻ + Hf(OEt) → Hf⁺ + OEt + 2 e⁻", "note": "In ωB97M-V, Hf⁺ is a mixture of spins (⟨S²⟩ is 0.91, against 0.75 for a pure doublet), and no energy is corrected for that. One determinant may give only part of the spin–orbit lowering of the free Hf⁺, so thresholds that produce it may be too high. Its own record has more doubts.", "ωB97M-V": 11.59, "PBE0-D3(BJ)": 11.64, "r²SCAN-D4": 11.65, "B2GP-PLYP-D3(BJ)": 11.8, "CCSD(T)": 11.77}, {"member": "e⁻ + Hf(NMe2)(OEt) → Hf(NMe2)⁺ + OEt + 2 e⁻", "note": "In the reference determinant of CCSD(T), Hf(NMe2)⁺ is a mixture of spins (⟨S²⟩ is 0.42, against 0.00 for a pure singlet), which makes CCSD(T) less sure. OEt keeps 1 imaginary mode, of up to 64i cm⁻¹, which pushing the atoms that way didn't remove.", "ωB97M-V": 10.97, "PBE0-D3(BJ)": 10.85, "r²SCAN-D4": 10.73, "B2GP-PLYP-D3(BJ)": 11.07, "CCSD(T)": 11.22}, {"member": "e⁻ + Hf(NMe2)2(OEt) → Hf(NMe2)2⁺ + OEt + 2 e⁻", "note": "OEt keeps 1 imaginary mode, of up to 64i cm⁻¹, which pushing the atoms that way didn't remove.", "ωB97M-V": 10.69, "PBE0-D3(BJ)": 10.5, "r²SCAN-D4": 10.56, "B2GP-PLYP-D3(BJ)": 10.72}, {"member": "e⁻ + Hf(NMe2)3(OEt) → Hf(NMe2)3⁺ + OEt + 2 e⁻", "note": "OEt keeps 1 imaginary mode, of up to 64i cm⁻¹, which pushing the atoms that way didn't remove.", "ωB97M-V": 10.52, "PBE0-D3(BJ)": 10.28, "r²SCAN-D4": 10.27, "B2GP-PLYP-D3(BJ)": 10.53}], "agreement": {"margin": 0.05, "all methods": {"on_each_member's_sign": {"agree": 4, "disagree": 0}, "on_each_pair's_order": {"agree": 6, "disagree": 0}}, "PBE0-D3(BJ) against ωB97M-V": {"on_each_member's_sign": {"agree": 4, "disagree": 0}, "on_each_pair's_order": {"agree": 6, "disagree": 0}, "mean_difference": -0.125, "mean_absolute_difference_as_percent_of_the_mean_size": 1.4, "mean_absolute_difference_in_changes_between_members_as_percent_of_their_mean_size": 26.9}, "r²SCAN-D4 against ωB97M-V": {"on_each_member's_sign": {"agree": 4, "disagree": 0}, "on_each_pair's_order": {"agree": 6, "disagree": 0}, "mean_difference": -0.14, "mean_absolute_difference_as_percent_of_the_mean_size": 1.6, "mean_absolute_difference_in_changes_between_members_as_percent_of_their_mean_size": 29.8}, "B2GP-PLYP-D3(BJ) against ωB97M-V": {"on_each_member's_sign": {"agree": 4, "disagree": 0}, "on_each_pair's_order": {"agree": 6, "disagree": 0}, "mean_difference": 0.0875, "mean_absolute_difference_as_percent_of_the_mean_size": 0.8, "mean_absolute_difference_in_changes_between_members_as_percent_of_their_mean_size": 19.2}, "CCSD(T) against ωB97M-V": {"on_each_member's_sign": {"agree": 2, "disagree": 0}, "on_each_pair's_order": {"agree": 1, "disagree": 0}, "mean_difference": 0.215, "mean_absolute_difference_as_percent_of_the_mean_size": 1.9, "mean_absolute_difference_in_changes_between_members_as_percent_of_their_mean_size": 11.3}}}, {"quantity": "the threshold at 0 K of dissociative attachment, with the electron on what remains, in eV", "methods_and_checks": ["A threshold is the least energy that an electron has to bring for the parts at rest, with no barrier or resonance calculated, and a negative one means that the step gives out energy. Single points in PySCF, in a triple-zeta basis with diffuse functions (quadruple zeta for CCSD(T)), on ωB97X-D3(BJ) structures, with a shared spin–orbit shift and, unless the value is vertical, zero-point energy. A member may never have been made. Each ion has the lowest form that any start reached. Other isomers weren't searched for, and may lie lower. Thresholds of attachment aren't checked against measurements."], "members": [{"member": "e⁻ + Hf(NMe2)2(OEt) → Hf(NMe2)2⁻ + OEt", "note": "OEt keeps 1 imaginary mode, of up to 64i cm⁻¹, which pushing the atoms that way didn't remove.", "ωB97M-V": 4.91, "PBE0-D3(BJ)": 4.8, "r²SCAN-D4": 4.87, "B2GP-PLYP-D3(BJ)": 5.06}, {"member": "e⁻ + Hf(NMe2)3(OEt) → Hf(NMe2)3⁻ + OEt", "note": "OEt keeps 1 imaginary mode, of up to 64i cm⁻¹, which pushing the atoms that way didn't remove.", "ωB97M-V": 5.18, "PBE0-D3(BJ)": 4.94, "r²SCAN-D4": 4.94, "B2GP-PLYP-D3(BJ)": 5.15}], "agreement": {"margin": 0.05, "all methods": {"on_each_member's_sign": {"agree": 2, "disagree": 0}, "on_each_pair's_order": {"agree": 1, "disagree": 0}}, "PBE0-D3(BJ) against ωB97M-V": {"on_each_member's_sign": {"agree": 2, "disagree": 0}, "on_each_pair's_order": {"agree": 1, "disagree": 0}, "mean_difference": -0.175, "mean_absolute_difference_as_percent_of_the_mean_size": 3.5, "mean_absolute_difference_in_changes_between_members_as_percent_of_their_mean_size": 48.1}, "r²SCAN-D4 against ωB97M-V": {"on_each_member's_sign": {"agree": 2, "disagree": 0}, "on_each_pair's_order": {"agree": 1, "disagree": 0}, "mean_difference": -0.14, "mean_absolute_difference_as_percent_of_the_mean_size": 2.8, "mean_absolute_difference_in_changes_between_members_as_percent_of_their_mean_size": 74.1}, "B2GP-PLYP-D3(BJ) against ωB97M-V": {"on_each_member's_sign": {"agree": 2, "disagree": 0}, "on_each_pair's_order": {"agree": 1, "disagree": 0}, "mean_difference": 0.06, "mean_absolute_difference_as_percent_of_the_mean_size": 1.8, "mean_absolute_difference_in_changes_between_members_as_percent_of_their_mean_size": 66.7}}}]}